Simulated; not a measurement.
{"formula": "SrPuNi2P2", "space_group": "P-3m1", "property": "relaxed structure and formation energy", "method": {"name": "r²SCAN", "program": "dft", "known_error": "On compounds of Pa to Cm in our tests, with or without rVV10, it missed over 50 measured formation enthalpies by 0.07 to 0.08 eV per atom and 147 volumes by 2.2% on average."}, "notes": ["A learned potential took the relaxation's first steps, and DFT finished it. No distortion of lower symmetry was looked for, except any that an order of spins or orbitals brings, so the crystal may be unstable against one.", "The values with spin–orbit coupling rest on a further run, with no atom moved and the spins started along c. All the others leave it out. With Pa to Cm we haven't tested the coupling's effect on the formation energy against measurement, and it can differ much between functionals and between programs.", "The hull is built from a list of measured and predicted phases of these elements, in the same method. Most of those were relaxed by a learned potential and then loosely by DFT, which in a few left the potential's cell as it was.", "In our tests the cohesive energies of 22 transition metals missed by 0.4 eV per atom on average, and a compound carries its elements' errors in proportion.", "In our tests the cohesive energies of Th to Cm missed by up to 1 eV per atom.", "The density takes Pu's mass number as 244.", "The states at the Fermi level are averaged over about 0.1 eV.", "Our list of phases has no other structure of this formula, so none was compared.", "A partly filled 5f shell has several states in r²SCAN, and a calculation can end in one that is up to 0.1 eV per atom above the lowest, with another gap and another ranking of the magnetic orders. In our tests, r²SCAN's volumes for metals with moments on plutonium ran from 6% too small to 10% too large.", "The moments on plutonium are the spins alone, without the orbital moment, which opposes the spin and is usually as large or larger. The real moments on plutonium, and their order, may be quite different, and in many such metals they vanish. With five 5f electrons plutonium's real moment is about 1 μB at most, and with six it is zero, so a larger spin here doesn't mean a larger real moment.", "Plutonium has no stable isotope, so this crystal is radioactive.", "DFT can miss strong correlation in the 5f bands of plutonium, so the real states at the Fermi level may be quite different.", "r²SCAN can give a metal moments that are too large, or that the real one lacks, and can choose the wrong order."], "caution": "Some of these results are doubtful; see the notes after them.", "values": {"formation_energy_eV_per_atom": -1.056, "energy_above_hull_meV_per_atom": 14, "cohesive_energy_eV_per_atom": 4.57, "band_gap_eV": 0.0, "states_at_fermi_level_per_eV_per_atom": 0.81, "unenhanced_sommerfeld_coefficient_mJ_per_K2_per_mol_of_atoms": 1.92, "density_g_per_cm3": 7.65, "volume_Å3_per_atom": 18.48, "magnetic_order": "ferromagnetic", "kind_of_order_is_decided_in_this_method": true, "net_moment_μB_per_formula_unit": 4.72, "formation_energy_with_spin_orbit_eV_per_atom": -1.064, "band_gap_with_spin_orbit_eV": 0.0, "states_at_fermi_level_with_spin_orbit_per_eV_per_atom": 0.97, "dimensions_of_bonding": 3, "is_polar": false, "nearest_neighbours_Å": {"Ni–P": 2.27, "Pu–Ni": 2.95, "Sr–P": 3.17}, "neighbours": {"Sr": "6 P at 3.17 Å [SrP₆ octahedron, angles 77 to 103°]", "Pu": "6 Ni at 2.95 Å and 6 P at 2.98 Å [PuP₆ octahedron, angles 82 to 98°]", "Ni": "3 P at 2.27 Å and 3 Pu at 2.95 Å [NiP₃ trigonal plane]", "P": "3 Ni at 2.27 Å, 3 Pu at 2.98 Å and 3 Sr at 3.17 Å [PNi₃Pu₃Sr₃ tricapped trigonal prism]"}, "shortest_distances_of_other_pairs_Å": {"Sr–Ni": 3.2, "Sr–Sr": 3.93, "Pu–Pu": 3.93, "Ni–Ni": 3.93}, "lowest_mixture_of_other_formulas": [{"formula": "PuNiP", "space_group": "P6_3/mmc", "share_of_atoms": 0.5, "formation_energy_eV_per_atom": -1.134, "structure_is_from": "OQMD"}, {"formula": "SrNiP", "space_group": "Cmce", "share_of_atoms": 0.5, "formation_energy_eV_per_atom": -1.005, "structure_is_by_analogy": true}], "energy_above_that_mixture_meV_per_atom": 14}, "structure": {"cell": {"a": 3.926, "c": 8.305}, "sites": [["Sr", "1a", 0, 0, 0], ["Pu", "1b", 0, 0, 0.5], ["Ni", "2d", "1/3", "2/3", 0.2722], ["P", "2d", "1/3", "2/3", 0.7331]], "relaxed_in": "r²SCAN", "before_relaxation": {"source": "a calculated one from the Alexandria database", "space_group": "P-3m1", "cell": {"a": 3.943, "c": 8.27}, "sites": [["Sr", "1a", 0, 0, 0], ["Pu", "1b", 0, 0, 0.5], ["Ni", "2d", "1/3", "2/3", 0.2735], ["P", "2d", "1/3", "2/3", 0.7284]]}}, "notes_on_the_results": {"notes": ["Through its 6 P, Sr shares faces with 2 Pu, edges with 6 Sr and 6 Ni, and corners with 12 Pu and 6 Ni. Through its 6 P, Pu shares faces with 2 Sr, edges with 6 Pu and 6 Ni, and corners with 12 Sr and 6 Ni. Through its 3 P, Ni shares edges with 3 Sr and 3 Pu, and corners with 3 Sr, 3 Pu and 6 Ni (Ni–P–Ni 120°).", "The formation energy is relative to fcc Sr (ferromagnetic in r²SCAN, unlike the real metal; the moments lower that metal by about 8 meV per Sr atom), distorted δ-Pu (not its usual form, antiferromagnetic in r²SCAN, unlike the real metal), ferromagnetic fcc Ni and black P (measured enthalpies usually start from red P or else from white P, which lies higher).", "Spin–orbit coupling's change in the states at the Fermi level is so large that it may come from a sharp peak in the density of states, and is then unreliable."]}, "run_times": {"relaxation_and_ground_state": ["The learned potential PET-OMat, first guess at the structure, which DFT may not use (6 atoms): 8 s on 4 vCPUs (Intel Xeon).", "r²SCAN single point, 4 runs (6 atoms, spin-polarised): from 23 s (108 k-points) to 2.6 min (882 k-points) on 4 vCPUs (Intel Xeon), summing to 5.7 min.", "r²SCAN single point, 6 runs (spin-polarised): from 17 s (12 atoms, 288 k-points, light settings) to 2.1 min (24 atoms, 144 k-points, light settings) on 16 vCPUs (Intel Xeon), summing to 7.3 min.", "r²SCAN relaxation (6 atoms, 450 k-points, spin-polarised, 7 steps): 2.1 min on 16 vCPUs (Intel Xeon).", "r²SCAN single point with band energies (6 atoms, 882 k-points, bands at 202 k-points, spin-polarised): 39 s on 16 vCPUs (Intel Xeon).", "r²SCAN single point with density of states (6 atoms, 243 k-points, 1,944-point k-mesh for the density of states, spin-polarised): 22 s on 16 vCPUs (Intel Xeon).", "r²SCAN+SOC single point with density of states (6 atoms, 243 k-points, 1,944-point k-mesh for the density of states): 85 s on 16 vCPUs (Intel Xeon).", "Together these used 3.5 vCPU-hours."]}}